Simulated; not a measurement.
{"formula": "BaFe2Ga3", "space_group": "Cmcm", "property": "orbital make-up of the electronic states", "method": {"name": "r²SCAN, with Löwdin's projections of the states", "program": "our DFT code", "known_error": "In our tests on 61 crystals, our DFT code and VASP agreed within 0.05 eV on a centre and 1 point on a share nine times in ten, but another choice of orbitals often changes a share by 10 to 60% of itself, and typically moves a centre by 0.1 eV, or by 0.3 for an early metal's d and 0.7 for a metal's p."}, "notes": ["Our DFT code projects the states on free atoms' orbitals, made orthogonal by Löwdin's method, and our own script averages over energy, so counts and shares are approximate.", "A shell's centre is the mean energy of the middle 80% of its filled states, over all its element's atoms, and its marks are the means around their 10% and 90% points. Its count includes its share of the bonds, so a formally empty shell has one too.", "Energies are from the Fermi level, and states are counted down to −12 eV, or −17 for Ba 5p, Ga 4s and Ga 4p. A shell may have gaps between its marks, so its centre is a mean and needn't be a level. Weight in a distant band can pull a mark far out, and the centre too.", "Densities of states are of both spins, and are converged to about 5%, except beside narrow peaks and in dips. Those at the Fermi level are averaged over about 0.1 eV, so beside a steep edge they take in its tail.", "The rest of the states lies in shells that aren't named, such as most elements' outer s, or in no orbital, as between the atoms. Most metals' empty p shells aren't projected on, so their neighbours' counts and shares take in part of that weight.", "The empty d shell of Ba is projected on for the shares, and not for the counts.", "The d shell of Ba is wide enough to take in part of the neighbours' states, so its weight at the Fermi level can be too high.", "These states are calculated without spin–orbit coupling, which would split Ba 5p.", "The remaining notes are on the crystal's structure and ground state.", "r²SCAN puts the magnetic metals Cr, Fe and Co too low in energy beside many of their compounds, so one that has been made can seem unstable, most of all where that element is among its competing phases.", "r²SCAN can give a metal moments that are too large, or that the real one lacks, and can choose the wrong order."], "values": {"filled_shells": {"Ba 5p": {"electrons_per_atom": 5.9, "centre_eV": -13.9, "lower_mark_eV": -14.4, "upper_mark_eV": -12.7}, "Fe 3d": {"electrons_per_atom": 6.7, "centre_eV": -2.78, "lower_mark_eV": -4.4, "upper_mark_eV": -0.8}, "Ga 4s": {"electrons_per_atom": 1.2, "centre_eV": -6.78, "lower_mark_eV": -9.3, "upper_mark_eV": -2.8}, "Ga 4p": {"electrons_per_atom": 2.6, "centre_eV": -3.11, "lower_mark_eV": -8.0, "upper_mark_eV": -0.9}}, "states_at_the_fermi_level_per_eV_per_atom": 0.55, "mean_states_per_eV_per_atom_in_ranges_from_the_fermi_level": {"−1.5 to 0 eV": 0.65, "−0.3 to 0 eV": 0.29, "0 to 0.3 eV": 0.73, "0 to 1.5 eV": 0.65}, "shares_at_the_fermi_level_percent": {"Fe 3d": 58, "Ga 4p": 19, "Ba 5d": 16, "Ga 4s": 2, "the rest": 5}, "states_at_the_fermi_level_per_eV_per_atom_of_its_element": {"Ba 5d": 0.52, "Fe 3d": 0.94, "Ga 4s": 0.024, "Ga 4p": 0.21}}, "structure": {"cell": {"a": 10.845, "b": 8.279, "c": 5.098}, "sites": [["Ba", "4c", 0, 0.1557, 0.25], ["Fe", "8e", 0.3011, 0, 0], ["Ga", "4c", 0, 0.5618, 0.25], ["Ga", "8g", 0.2053, 0.7689, 0.25]], "relaxed_in": "r²SCAN", "starting_structure": "a calculated one from the Alexandria database"}, "ground_state": {"method": "r²SCAN", "program": "our DFT code", "energy_above_hull_meV_per_atom": 111, "magnetic_order": "antiferromagnetic"}, "notes_on_the_results": {"notes": ["Within 1.5 eV of the Fermi level the density of states, per eV and atom and averaged over about 0.1 eV, is highest (0.97) at −1.20 eV. It stays above half of that from −2.03 to −0.48 eV, which reaches beyond those 1.5 eV. Within 1.5 eV of the Fermi level it is lowest (0.22) at −0.20 eV."]}, "run_times": {"this_property": ["Our DFT code, r²SCAN single point with density of states, 2 runs (12 atoms, 252 k-points, 1,300-point k-mesh for the density of states, spin-polarised): 2.0 to 2.4 min each on 16 vCPUs (AMD EPYC).", "Of these, the runs added for the analysis of the shells (methods run: r²SCAN) used 38 vCPU-minutes.", "Of these, the runs added for the analysis of the Fermi level (methods run: r²SCAN) used 33 vCPU-minutes.", "A calculation may also rest on runs that weren't added for it."]}}